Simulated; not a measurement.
{"formula": "Ag5In2Sn2", "space_group": "P-1", "property": "relaxed structure and formation energy", "method": {"name": "r²SCAN", "program": "dft", "known_error": "On alloys and other crystals with few anions or none in our tests, it missed measured formation enthalpies by 0.05 eV per atom and volumes by 1.5% on average. Its competing phases and elements may have used any of our builds. Put on one zero, their energies agreed within 0.13 meV per atom in nine of ten, but about one magnetic run in fifty ended in another state."}, "notes": ["The values with spin–orbit coupling rest on a further run, with no atom moved. All the others leave it out.", "The hull is built from a list of measured and predicted phases of these elements, in the same method. Most of those were relaxed by a learned potential and then loosely by DFT, which in a few left the potential's cell as it was.", "In our tests the cohesive energies of 22 transition metals missed by 0.4 eV per atom on average, and a compound carries its elements' errors in proportion.", "The states at the Fermi level are averaged over about 0.1 eV.", "A label such as Ag1 counts that element's sites, in the structure's order.", "The crystal's structure is within 0.1 Å of space group C2/m.", "The formation energy is relative to fcc Ag, tetragonal In and grey Sn.", "Our list of phases has no other structure of this formula, so none was compared.", "r²SCAN puts grey tin, the reference for Sn, about 0.1 eV per atom too far below white tin, the metal (against the real difference in Mehl et al., arXiv:2010.07168). So a metal's formation energy can be about 0.1 eV too high for each Sn atom, as our fit to measured intermetallics also finds, with a wide scatter. That changes its energy above the hull only where elemental Sn is a competing phase."], "values": {"formation_energy_eV_per_atom": 0.061, "energy_above_hull_meV_per_atom": 104, "cohesive_energy_eV_per_atom": 2.79, "band_gap_eV": 0.0, "states_at_fermi_level_per_eV_per_atom": 0.29, "unenhanced_sommerfeld_coefficient_mJ_per_K2_per_mol_of_atoms": 0.67, "density_g_per_cm3": 8.9, "volume_Å3_per_atom": 20.85, "magnetic_order": "none", "formation_energy_with_spin_orbit_eV_per_atom": 0.062, "band_gap_with_spin_orbit_eV": 0.0, "states_at_fermi_level_with_spin_orbit_per_eV_per_atom": 0.29, "dimensions_of_bonding": 3, "is_polar": false, "nearest_neighbours_Å": {"Ag–Ag": 2.85, "Ag–Sn": 2.89, "Ag–In": 2.92}, "neighbours": {"Ag1": "4 In (2 at 2.92 and 2 at 2.93 Å) and 8 Ag at 2.96 to 3.24 Å [cuboctahedron]", "Ag2": "5 Sn (1 at 2.93, 2 at 3.00 and 2 at 3.01 Å), 5 Ag at 2.94 to 3.24 Å and 2 In at 3.22 and 3.25 Å [cuboctahedron]", "Ag3": "7 Ag at 2.85 to 3.24 Å, 1 Sn at 2.89 Å and 3 In (2 at 3.00 and 1 at 3.04 Å)", "In": "7 Ag at 2.92 to 3.25 Å, 3 Sn (1 at 3.07, 1 at 3.31 and 1 at 3.35 Å) and 2 In at 3.24 Å", "Sn": "6 Ag at 2.89 to 3.01 Å, 3 In (1 at 3.07, 1 at 3.31 and 1 at 3.35 Å) and 2 Sn at 3.24 Å"}, "lowest_mixture_of_other_formulas": [{"formula": "Ag3In", "space_group": "Pmmn", "share_of_atoms": 0.711, "formation_energy_eV_per_atom": -0.054, "structure_is_by_analogy": true}, {"formula": "Sn", "share_of_atoms": 0.222}, {"formula": "AgIn2", "space_group": "Fm-3m", "share_of_atoms": 0.067, "formation_energy_eV_per_atom": -0.066, "structure_is_by_analogy": true}], "energy_above_that_mixture_meV_per_atom": 104}, "structure": {"cell": {"a": 3.242, "b": 5.245, "c": 11.865, "alpha": 100.9, "beta": 90.26, "gamma": 108.29}, "sites": [["Ag", "1a", 0, 0, 0], ["Ag", "2i", 0.1317, 0.2635, 0.4433], ["Ag", "2i", 0.3041, 0.6044, 0.098], ["In", "2i", 0.3905, 0.7874, 0.7961], ["Sn", "2i", 0.3776, 0.7611, 0.3463]], "relaxed_in": "r²SCAN", "before_relaxation": {"source": "a calculated one from the Alexandria database", "space_group": "P-1", "cell": {"a": 3.32, "b": 5.25, "c": 12.026, "alpha": 100.29, "beta": 92.62, "gamma": 107.64}, "sites": [["Ag", "1a", 0, 0, 0], ["Ag", "2i", 0.1249, 0.2624, 0.4435], ["Ag", "2i", 0.3193, 0.6086, 0.098], ["In", "2i", 0.362, 0.7826, 0.7979], ["Sn", "2i", 0.3714, 0.7627, 0.3466]]}}, "notes_on_the_results": {"notes": ["DFT reaches this structure both by itself and after a learned potential has taken the relaxation's first steps. No distortion of lower symmetry was looked for, except any that an order of spins or orbitals brings, so the crystal may be unstable against one.", "The AgIn₂ in the mixture lies 19 meV per atom below a measured form, which is in space group I4/mcm (COD 1509415).", "No lower state came from starting with parallel or opposed spins."]}, "run_times": {"relaxation_and_ground_state": ["The learned potential PET-MAD, first guess at the structure, which DFT may not use (9 atoms): 14 s on 4 vCPUs (AMD EPYC).", "r²SCAN single point, 2 runs (9 atoms, spin-polarised): 20 s (56 k-points) and 21 s (48 k-points) on 4 vCPUs (AMD EPYC).", "r²SCAN single point, 19 runs: from 6 s (9 atoms, 192 k-points, light settings) to 27 s (18 atoms, 96 k-points, spin-polarised, light settings) on 16 vCPUs, summing to 5.4 min.", "r²SCAN relaxation, 7 runs (9 atoms): from 10 s (80 k-points, 8 steps) to 88 s (576 k-points, 9 steps) on 16 vCPUs (AMD EPYC), summing to 5.0 min.", "r²SCAN single point with band energies (9 atoms, 280 k-points, bands at 699 k-points): 31 s on 16 vCPUs (AMD EPYC).", "r²SCAN single point with density of states (9 atoms, 120 k-points, 960-point k-mesh for the density of states): 18 s on 16 vCPUs (AMD EPYC).", "r²SCAN+SOC single point with density of states (9 atoms, 120 k-points, 960-point k-mesh for the density of states): 55 s on 16 vCPUs (AMD EPYC).", "Together these used 3.3 vCPU-hours."]}}